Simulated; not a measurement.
{"formula": "C8H18N4O3", "space_group": "C2/c", "property": "relaxed structure and formation energy", "method": {"name": "r²SCAN+rVV10", "program": "dft", "known_error": "On molecular and organic crystals with hydrogen in our tests, none with a Hubbard U, it put 14 formation energies 0.1 eV per atom below their measured enthalpies, and made volumes 5% too small, on average. Its competing phases and elements may have used any of our builds. Put on one zero, their energies agreed within 0.13 meV per atom in nine of ten, but about one magnetic run in fifty ended in another state."}, "notes": ["The hull is built from a list of measured and predicted phases of these elements, in the same method. Most of those were relaxed by a learned potential and then loosely by DFT, which in a few left the potential's cell as it was.", "The formation energy leaves out zero-point energy, which matters with so much hydrogen, and in our tests those of compounds rich in N–H bonds lay 0.06 to 0.19 eV per atom below their measured enthalpies.", "The cohesive energy is relative to free atoms, and not to free molecules.", "An organic compound can lie far above the hull and still keep, since its bonds change only over high barriers.", "The groups are judged by their atoms' distances, and leave out bonds to metals.", "A label such as C1 counts that element's sites, in the structure's order.", "The formation energy is relative to graphite, H₂ molecules, O₂ molecules and N₂ molecules.", "Our list of phases has no other structure of this formula, so none was compared.", "In a crystal of molecules, the gap in r²SCAN+rVV10 was typically 35 to 45% narrower than by G₀W₀ in our tests."], "values": {"formation_energy_eV_per_atom": -0.231, "energy_above_hull_meV_per_atom": 242, "cohesive_energy_eV_per_atom": 4.21, "band_gap_eV": 5.1, "gap_is_direct": false, "least_direct_gap_eV": 5.26, "density_g_per_cm3": 1.49, "volume_Å3_per_atom": 7.35, "magnetic_order": "none", "covalent_groups_of_non_metals_per_formula_unit": {"C8H16N4O2": 1, "H2O": 1}, "dimensions_of_bonding": 0, "is_polar": false, "nearest_neighbours_Å": {"H–O": 0.99, "H–N": 1.03, "C–H": 1.09, "C–O": 1.42, "N–N": 1.44}, "neighbours": {"C1": "1 H at 1.10 Å, 2 N at 1.45 and 1.47 Å and 1 C at 1.52 Å", "C2": "2 H at 1.09 and 1.10 Å (109° apart), 1 N at 1.46 Å and 1 C at 1.51 Å (N–C–C 108°)", "C3 and C4": "2 H at 1.09 to 1.10 Å (110° apart), 1 O at 1.42 to 1.43 Å and 1 C at 1.51 to 1.52 Å (O–C–C 111°)", "H1": "1 O at 0.99 Å, facing 1 N at 1.84 Å (O–H···N 167°)", "H2": "1 N at 1.03 Å, facing 1 O at 2.13 Å (N–H···O 160°)", "H3, H4, H5, H6, H7, H8 and H9": "1 C at 1.09 to 1.10 Å", "O1": "2 H at 0.99 Å (100° apart)", "O2": "2 C at 1.42 and 1.43 Å (110° apart)", "N1": "1 H at 1.03 Å, 1 N at 1.44 Å and 1 C at 1.45 Å (N–N–C 109°)", "N2": "1 N at 1.44 Å and 2 C at 1.46 and 1.47 Å"}, "lowest_mixture_of_other_formulas": [{"formula": "NH3·H2O", "space_group": "Pbca", "share_of_atoms": 0.636, "formation_energy_eV_per_atom": -0.675}, {"formula": "C", "share_of_atoms": 0.242}, {"formula": "NH3", "space_group": "P2_13", "share_of_atoms": 0.121, "formation_energy_eV_per_atom": -0.365, "structure_is_from": "the Materials Project"}], "energy_above_that_mixture_meV_per_atom": 242}, "structure": {"cell": {"a": 18.894, "b": 4.6, "c": 12.362, "beta": 115.49}, "sites": [["C", "8f", 0.0655, 0.1716, 0.0597], ["C", "8f", 0.1302, 0.0773, 0.4566], ["C", "8f", 0.145, 0.2243, 0.164], ["C", "8f", 0.2076, 0.0208, 0.5638], ["H", "8f", 0.0016, 0.4666, 0.1898], ["H", "8f", 0.0181, 0.0291, 0.6595], ["H", "8f", 0.0506, 0.3584, -0.0017], ["H", "8f", 0.1178, 0.0986, 0.8903], ["H", "8f", 0.132, 0.2835, 0.4139], ["H", "8f", 0.1442, 0.432, 0.2062], ["H", "8f", 0.1585, 0.0478, 0.23], ["H", "8f", 0.222, 0.2042, 0.6265], ["H", "8f", 0.254, -0.0091, 0.5348], ["O", "4e", 0, 0.6047, 0.25], ["O", "8f", 0.2045, 0.2418, 0.1233], ["N", "8f", 0.0055, 0.1471, 0.1029], ["N", "8f", 0.0689, 0.0971, 0.4982]], "relaxed_in": "r²SCAN+rVV10", "before_relaxation": {"source": "a measured one from the Crystallography Open Database", "space_group": "C2/c", "cell": {"a": 19.088, "b": 4.672, "c": 12.691, "beta": 115.56}, "sites": [["C", "8f", 0.065, 0.1689, 0.0594], ["C", "8f", 0.1302, 0.0773, 0.4604], ["C", "8f", 0.1436, 0.2198, 0.1622], ["C", "8f", 0.2066, 0.0218, 0.566], ["H", "8f", 0.0021, 0.4858, 0.1994], ["H", "8f", 0.0157, 0.0094, 0.6486], ["H", "8f", 0.0527, 0.3327, 0.0035], ["H", "8f", 0.1189, 0.0806, 0.9034], ["H", "8f", 0.1333, 0.258, 0.4219], ["H", "8f", 0.1419, 0.3998, 0.2022], ["H", "8f", 0.1551, 0.061, 0.219], ["H", "8f", 0.2185, 0.184, 0.6212], ["H", "8f", 0.2489, 0.0083, 0.5407], ["O", "4e", 0, 0.6026, 0.25], ["O", "8f", 0.2033, 0.2378, 0.1236], ["N", "8f", 0.0048, 0.1454, 0.1005], ["N", "8f", 0.0688, 0.0972, 0.4999]]}}, "measured": ["Measured at 100 K: a = 19.088 Å, b = 4.672 Å, c = 12.691 Å and β = 115.56° (Owczarek et al., CrystEngComm, 2014; COD 7216388). The relaxed volume is 5.0% smaller. In the measured cell, the relaxed fractional coordinates put every atom but H within 0.05 Å of its measured place, and every H within 0.18 Å. A measured place of H is often rough, above all where it was found with X-rays, which hardly see H and put it too near the atom that it is bonded to."], "notes_on_the_results": {"notes": ["DFT reaches this structure both by itself and after a learned potential has taken the relaxation's first steps. No distortion of lower symmetry was looked for, except any that an order of spins or orbitals brings, so the crystal may be unstable against one.", "Its volume ends 5% smaller than in the measured structure from which it began. The calculation leaves out thermal and zero-point expansion.", "The strongest bonds, judged by their lengths, form separate C₈H₁₆O₂N₄ and H₂O groups, and the shortest contact between those is H–N at 1.84 Å. Between atoms other than H it is O–N at 2.81 Å.", "No moments survive from a start with parallel spins.", "The band gap is indirect, from the zone-boundary point k = (0.5, 0.5, 0) to Γ. The least direct gap lies at Γ. Here k is in the reciprocal axes of the conventional cell."]}, "run_times": {"relaxation_and_ground_state": ["The learned potential PET-MAD, first guess at the structure, which DFT may not use (66 atoms): 37 s on 4 vCPUs (AMD EPYC).", "r²SCAN+rVV10 single point, 2 runs (66 atoms, 24 k-points, spin-polarised): 9 to 10 s each on 16 vCPUs (AMD EPYC).", "r²SCAN+rVV10 relaxation, 4 runs (66 atoms): from 10 s (24 k-points, 3 steps) to 30 s (24 k-points, 13 steps) on 16 vCPUs (AMD EPYC), summing to 76 s.", "r²SCAN+rVV10 single point with band energies, 3 runs (66 atoms, 24 k-points): from 7 s (bands at 15 k-points) to 18 s (bands at 62 k-points) on 16 vCPUs (AMD EPYC), summing to 34 s.", "Together these used 37 vCPU-minutes."]}}